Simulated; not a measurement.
{"formula": "Sc3AlN2", "space_group": "P6_3/mmc", "property": "surface energy and work function", "of": {"face": "(1 0 -1 1)", "terminations": ["Al (out of ScAlN), with Sc at 0.58 Å, ScN (out of ScAlN) at 1.29 Å, Sc at 2.06 Å, N at 2.33 Å, AlN (out of ScAlN) at 2.76 Å and Sc at 3.32 Å beneath it as cut", "Sc (out of ScAlN), with N at 1.08 Å, Al (out of ScAlN) at 1.49 Å, Sc at 2.07 Å, Sc at 2.18 Å, ScN (out of ScAlN) at 2.78 Å and N at 3.28 Å beneath it as cut"]}, "method": {"name": "r²SCAN on a slab", "program": "dft", "known_error": "In our r²SCAN tests, work functions were 0.2 eV too low on average and up to 0.7 (37 faces of 16 crystals), and five elements' mean surface energies within 21% of measurement; compounds' are untested."}, "notes": ["The surface stress is rough: in our test on one face of a metal, it went from 0.8 to 1.9 N/m with the mesh and the thickness.", "The cut isn't flat, but goes round some atoms.", "The cut breaks 31.4 Sc–Sc (3.11 to 3.20 Å), 12.6 Sc–N (2.19 to 2.28 Å), 7.9 Sc–Al (3.04 Å) and 6.3 Al–Al (3.20 Å) bonds per nm², for the two new faces together.", "The slab's two sides differ, so its energy and stress are their means, and any pair of numbers is in the order of the terminations.", "The slab is bare and stoichiometric. A learned potential (PET-OMat) chose its cut and starting positions, from which r²SCAN relaxed it, with its middle held. A reconstruction may have been missed, and no other thickness was tried."], "values": {"mean_surface_energy_J_per_m2": 1.55, "work_function_eV": [3.1, 3.08], "mean_tensile_surface_stress_averaged_over_directions_N_per_m": 1.8, "outer_atoms_move_out_from_slab_middle_A": [{"Al": -0.47}, {"Sc": -0.19}]}, "structure": {"cell": {"a": 3.196, "c": 19.712}, "sites": [["Sc", "2a", 0, 0, 0], ["Sc", "4f", "1/3", "2/3", 0.1271], ["Al", "2b", 0, 0, 0.25], ["N", "4f", "1/3", "2/3", 0.5678]], "relaxed_in": "r²SCAN", "starting_structure": "a calculated one from the Open Quantum Materials Database", "slab": {"atoms": 48, "thickness_A": 11.0, "surface_cell": {"a": 3.2, "b": 19.97, "gamma": 85.4}}}, "ground_state": {"method": "r²SCAN", "program": "dft", "energy_above_hull_meV_per_atom": 59, "magnetic_order": "none"}, "run_times": {"this_property": ["The learned potential PET-OMat, first guess at the structure, which DFT may not use (12 atoms): 8 s on 4 vCPUs (AMD EPYC).", "The learned potential PET-OMat, screening and relaxations of candidate slabs, 4 runs: from 34 s (at most 112 atoms, 1 face) to 2.9 min (at most 112 atoms, 13 faces) on 16 vCPUs (AMD EPYC), summing to 7.7 min.", "r²SCAN relaxation in a fixed cell, 2 runs (48 atoms, 24 k-points, cell with vacuum): 1.7 min (7 steps) and 2.7 min (6 steps) on 16 vCPUs (Intel Xeon).", "r²SCAN relaxation in a fixed cell (12 atoms, 144 k-points, cell with vacuum, 5 steps): 29 s on 4 vCPUs (Intel Xeon 6975P-C).", "r²SCAN single point (48 atoms, 51 k-points, cell with vacuum): 4 s on one H100 GPU.", "r²SCAN single point, 2 runs: 14 s (12 atoms, 1,224 k-points) and 2.2 min (48 atoms, 51 k-points, cell with vacuum) on 16 vCPUs.", "r²SCAN single point, 3 runs (12 atoms): from 16 s (1,156 k-points) to 64 s (1,224 k-points) on 4 vCPUs, summing to 98 s.", "Together these used 4.0 vCPU-hours and 4 s of an H100.", "These runs were for 3 cuts of its faces together."]}}